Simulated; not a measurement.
{"material": "amorphous SiO₂/largely crystalline HfO₂ with an oxide layer of 75% B and 25% Li", "family": "dipole layers between amorphous silica and largely crystalline hafnia", "design": {"dopant": "Li", "codopant": "B", "share": 75}, "added_cations_1e14_per_cm2": {"B": 5.44, "Li": 1.81}, "method": "Learned potentials made this structure. NEP89 quenched the two films, and PET-MAD relaxed them, and then, with every mass set to 25 u, melted the middle of the stack at 5000 K, held it at 3200 K for 4.5 ps, cooled it to 1400 K in 9 ps and then to 100 K, and relaxed it. r²SCAN at 500 eV (PAW, Γ point, dipole correction) then relaxed it for up to 12 steps, towards 0.12 eV/Å. Atoms tagged 0 stayed where the potentials put them, and those tagged 2 moved as one body. The undoped stacks' and crystalline oxides' values were calculated beforehand in the DFT code, with the same PAW files. A threshold shift is the vacuum step of a blank, which is the same stack with a layer of HfO₂, less this stack's.", "check_against_measurements": "This method missed its check: for six elements, differences between mean shifts were 0.32 V off, where 0.25 was allowed and predicting no change gives 0.44. That supports a large change's direction, and not its size. The other quantities are unchecked. No measured shift was compared for B. No measured shift was compared for Li.", "limits": "There is no silicon channel, gate metal or fixed charge, and the layer was put at the interface by hand. The potentials have no explicit long-range electrostatics. PET-MAD's energies favour large dipoles more than r²SCAN's do, so it probably exaggerates differences between layers. The slab's free faces can set its gap. The melt's height is fixed by an assumed volume for each oxide, which the added thickness mostly repeats.", "note": "This is one small glass. Its step scatters from glass to glass by 0.6 to 1.2 V, depending on the layer, so only the mean of many is a prediction. A state's shares are as the DFT code divides it among the atoms, and another division would give other shares.", "zero_of_the_shifts": "The blank only adds HfO₂ to HfO₂, which should shift nothing, yet its vacuum step lies 0.26 ± 0.05 V from that of the stack with no layer, for an unknown cause. So the zero of these shifts is unsure by about that much, and those from the blank were mostly more negative than the measured ones.", "threshold_shift_of_all_cells_V": {"mean": -0.619, "standard_error": 0.096, "cells": 128, "mean_from_the_stack_with_no_layer": -0.355}, "r2SCAN": {"vacuum_step_hafnia_less_silica_eV": -1.637, "slab_gap_eV": 3.772, "highest_filled_state_shares": {"Si": 0.0, "O": 0.94, "Hf": 0.05, "B": 0.01, "Li": 0.0}, "lowest_empty_state_shares": {"Si": 0.0, "O": 0.37, "Hf": 0.62, "B": 0.0, "Li": 0.01}, "threshold_shift_V": -0.141, "largest_force_left_eV_per_angstrom": 0.072, "dopants": {"B": {"effective_coordination_number": 2.99, "oxygen_bond_angstrom": 1.368, "share_of_its_oxygens_on_Si": 0.47, "share_of_its_oxygens_on_Hf": 0.33}, "Li": {"effective_coordination_number": 4.69, "oxygen_bond_angstrom": 2.027, "share_of_its_oxygens_on_Si": 0.3, "share_of_its_oxygens_on_Hf": 0.8}}, "Si_O_Si_bridges": 42, "oxygens_on_one_Si": 12, "O_O_bonds": 0}, "structure_from_the_learned_potentials": {"cell_angstrom": [10.5, 10.5, 28.0], "elements": "Si O O Si O O O O O O O O O O Si O O O O Si O Si O Si O O O Si O O Si O Si Si O O O O O Si O O Si Si Si Si Si O O O O O O Si Si O O O Si Si Si Si O O O O O O Si Si O O O O O Hf O O Hf Hf O O O Hf Hf O Hf O Hf O O Hf O O O O O O O O O O Hf Hf O Hf O Hf Hf Hf O O Hf O O O O O O O O Hf O O O O O O Hf O O Hf O Hf Hf O Hf O Hf Hf Hf O O O O O B B O O Li B B Li O O O B O O B O", "tags": "011000001100101101111111010100100110011011101011111001101100001100000110122221121212221222111222221221211121111121112211121121211222111122212122111111111111111111", "positions_angstrom": [[5.218, 5.362, 7.908], [1.071, 6.335, 11.705], [7.84, 4.73, 9.676], [4.324, 3.213, 6.02], [1.137, 1.319, 5.835], [6.629, 0.207, 6.038], [0.399, 10.289, 7.99], [4.559, 6.758, 7.35], [1.755, 5.438, 9.27], [0.878, 3.301, 14.588], [2.836, 3.386, 5.378], [2.194, 7.564, 6.565], [0.915, 8.183, 9.802], [7.838, 1.337, 8.155], [1.5, 3.77, 9.102], [9.8, 6.256, 9.829], [4.456, 1.588, 6.148], [6.628, 6.95, 10.994], [6.364, 4.49, 11.861], [9.065, 1.361, 11.911], [5.343, 5.324, 9.496], [4.264, 9.922, 9.388], [3.31, 0.49, 10.213], [6.2, 1.375, 11.592], [0.028, 6.51, 5.417], [8.909, 9.502, 9.339], [10.154, 7.907, 7.57], [0.854, 6.554, 10.124], [5.563, 3.87, 5.143], [4.366, 4.037, 7.442], [1.186, 2.046, 13.598], [4.326, 9.26, 6.197], [7.028, 4.199, 5.845], [9.317, 4.931, 9.051], [7.645, 7.933, 14.834], [3.38, 8.829, 8.561], [7.637, 2.713, 6.054], [5.061, 9.042, 10.511], [4.865, 2.23, 11.208], [1.472, 2.885, 6.114], [2.342, 7.723, 13.357], [5.834, 8.506, 13.037], [6.2, 8.673, 14.602], [0.607, 7.782, 6.247], [0.82, 7.204, 13.068], [0.201, 0.11, 6.368], [5.431, 7.885, 11.598], [7.602, 2.161, 12.146], [8.822, 10.276, 12.274], [5.758, 0.594, 12.928], [2.463, 1.942, 12.532], [1.792, 2.91, 7.706], [9.182, 0.542, 6.057], [6.592, 5.366, 10.55], [8.219, 0.486, 9.481], [9.522, 5.233, 7.467], [6.831, 0.51, 10.378], [2.442, 3.026, 10.193], [10.381, 8.952, 8.803], [7.81, 1.194, 6.553], [5.103, 0.162, 6.59], [3.623, 8.076, 7.136], [10.379, 3.717, 9.371], [9.282, 1.386, 10.32], [5.194, 0.178, 8.197], [0.514, 9.245, 5.533], [6.644, 5.122, 7.14], [0.252, 3.848, 5.641], [9.777, 5.136, 5.879], [3.24, 1.907, 11.06], [0.174, 6.345, 14.251], [8.309, 4.967, 5.158], [0.333, 1.335, 18.02], [5.764, 8.509, 21.032], [5.765, 5.79, 20.847], [2.267, 7.044, 22.429], [2.266, 5.791, 20.847], [5.595, 2.368, 17.728], [6.916, 6.383, 15.974], [5.762, 1.789, 22.421], [7.396, 9.832, 19.23], [4.012, 0.496, 22.785], [4.187, 10.312, 19.054], [7.513, 9.626, 21.318], [0.514, 4.382, 21.335], [2.261, 3.264, 21.039], [9.862, 4.695, 15.017], [7.511, 2.936, 22.855], [9.261, 1.789, 22.423], [9.264, 3.267, 21.042], [2.732, 2.166, 17.79], [4.026, 3.646, 17.187], [7.396, 4.493, 19.114], [7.513, 8.19, 22.851], [2.257, 0.54, 20.834], [9.268, 5.795, 20.854], [9.261, 0.542, 20.834], [2.266, 8.511, 21.031], [2.537, 9.666, 17.073], [0.512, 2.935, 22.857], [5.762, 0.538, 20.833], [5.699, 4.979, 17.114], [4.014, 4.379, 21.328], [2.204, 0.356, 18.602], [0.727, 4.356, 19.239], [5.549, 6.03, 18.858], [4.015, 8.192, 22.85], [2.156, 6.149, 18.605], [7.484, 3.439, 17.473], [0.858, 3.258, 17.691], [7.014, 7.095, 17.961], [4.031, 4.558, 19.128], [5.765, 7.042, 22.43], [4.129, 6.97, 11.949], [3.971, 7.168, 18.698], [9.242, 8.991, 17.51], [7.511, 0.494, 22.79], [4.017, 5.747, 22.802], [2.052, 7.376, 16.858], [9.784, 10.087, 14.372], [2.218, 4.699, 17.124], [4.015, 9.627, 21.314], [7.696, 4.446, 15.596], [4.121, 3.892, 15.209], [7.515, 5.748, 22.808], [10.312, 8.454, 12.71], [9.265, 8.513, 21.04], [0.427, 6.99, 18.934], [9.32, 0.116, 18.66], [5.764, 3.263, 21.036], [0.522, 5.748, 22.811], [2.261, 1.789, 22.422], [8.89, 4.274, 13.398], [5.976, 0.687, 18.817], [7.015, 3.841, 13.628], [9.587, 3.606, 16.869], [0.516, 9.629, 21.316], [0.509, 0.494, 22.791], [9.267, 7.046, 22.436], [9.135, 7.199, 18.271], [7.514, 4.381, 21.333], [3.426, 5.715, 13.87], [4.012, 2.936, 22.851], [0.519, 8.192, 22.85], [9.079, 6.35, 16.498], [5.32, 7.808, 15.676], [4.416, 5.002, 14.475], [1.813, 8.637, 16.52], [1.375, 0.704, 14.574], [0.602, 9.768, 19.293], [3.972, 8.162, 17.042], [6.173, 0.851, 14.224], [3.346, 6.815, 13.058], [9.443, 8.221, 15.535], [0.876, 9.0, 15.554], [10.337, 1.905, 12.684], [7.933, 1.581, 18.158], [0.585, 10.143, 14.865], [5.754, 5.397, 14.349], [6.537, 2.095, 14.611], [9.626, 9.556, 13.104], [6.199, 10.253, 15.067]]}, "structure_after_r2SCAN": {"cell_angstrom": [10.5, 10.5, 28.0], "elements": "Si O O Si O O O O O O O O O O Si O O O O Si O Si O Si O O O Si O O Si O Si Si O O O O O Si O O Si Si Si Si Si O O O O O O Si Si O O O Si Si Si Si O O O O O O Si Si O O O O O Hf O O Hf Hf O O O Hf Hf O Hf O Hf O O Hf O O O O O O O O O O Hf Hf O Hf O Hf Hf Hf O O Hf O O O O O O O O Hf O O O O O O Hf O O Hf O Hf Hf O Hf O Hf Hf Hf O O O O O B B O O Li B B Li O O O B O O B O", "tags": "011000001100101101111111010100100110011011101011111001101100001100000110122221121212221222111222221221211121111121112211121121211222111122212122111111111111111111", "positions_angstrom": [[5.218, 5.362, 7.908], [1.444, 6.469, 11.579], [7.948, 4.71, 9.619], [4.324, 3.213, 6.02], [1.137, 1.319, 5.835], [6.629, 0.207, 6.038], [0.399, 10.289, 7.99], [4.559, 6.758, 7.35], [1.864, 5.472, 9.156], [1.388, 3.444, 14.361], [2.836, 3.386, 5.378], [2.194, 7.564, 6.565], [0.982, 8.219, 9.735], [7.838, 1.337, 8.155], [1.613, 3.805, 9.07], [9.944, 6.237, 9.869], [4.456, 1.588, 6.148], [6.931, 6.981, 10.836], [6.535, 4.497, 11.79], [9.398, 1.438, 11.791], [5.42, 5.355, 9.493], [4.325, 9.898, 9.364], [3.437, 0.493, 10.202], [6.478, 1.566, 11.559], [0.028, 6.51, 5.417], [8.913, 9.466, 9.337], [10.154, 7.907, 7.57], [1.005, 6.594, 10.041], [5.563, 3.87, 5.143], [4.366, 4.037, 7.442], [1.583, 2.142, 13.415], [4.326, 9.26, 6.197], [7.028, 4.199, 5.845], [9.433, 4.937, 9.057], [8.33, 8.09, 14.498], [3.38, 8.829, 8.561], [7.637, 2.713, 6.054], [5.267, 9.054, 10.381], [5.127, 2.265, 10.989], [1.472, 2.885, 6.114], [2.787, 7.847, 13.249], [6.397, 8.79, 12.796], [6.89, 8.863, 14.344], [0.607, 7.782, 6.247], [1.269, 7.408, 12.893], [0.201, 0.11, 6.368], [5.838, 8.005, 11.483], [7.97, 2.313, 11.982], [9.14, 10.404, 12.311], [6.085, 1.073, 13.044], [2.845, 2.042, 12.396], [1.792, 2.91, 7.706], [9.182, 0.542, 6.057], [6.727, 5.387, 10.477], [8.331, 0.495, 9.457], [9.522, 5.233, 7.467], [7.044, 0.524, 10.467], [2.657, 3.089, 10.085], [10.381, 8.952, 8.803], [7.81, 1.194, 6.553], [5.103, 0.162, 6.59], [3.623, 8.076, 7.136], [10.506, 3.744, 9.406], [9.526, 1.331, 10.192], [5.194, 0.178, 8.197], [0.514, 9.245, 5.533], [6.644, 5.122, 7.14], [0.252, 3.848, 5.641], [9.777, 5.136, 5.879], [3.508, 1.974, 10.905], [0.608, 6.57, 14.079], [8.309, 4.967, 5.158], [1.107, 1.423, 17.581], [6.569, 8.585, 20.612], [6.57, 5.866, 20.428], [3.072, 7.12, 22.01], [3.071, 5.867, 20.428], [6.34, 2.465, 17.402], [7.627, 6.593, 15.718], [6.567, 1.865, 22.001], [8.19, 9.908, 18.843], [4.817, 0.572, 22.366], [4.967, 10.364, 18.645], [8.318, 9.703, 20.898], [1.319, 4.458, 20.916], [3.066, 3.34, 20.619], [10.376, 4.841, 14.713], [8.316, 3.012, 22.435], [10.066, 1.865, 22.004], [10.069, 3.343, 20.623], [3.497, 2.252, 17.339], [4.805, 3.736, 16.799], [8.182, 4.588, 18.712], [8.318, 8.267, 22.432], [3.062, 0.616, 20.415], [10.073, 5.871, 20.434], [10.066, 0.618, 20.415], [3.071, 8.587, 20.612], [3.301, 9.772, 16.657], [1.317, 3.012, 22.437], [6.567, 0.614, 20.414], [6.358, 5.177, 16.752], [4.819, 4.455, 20.908], [2.988, 0.465, 18.188], [1.537, 4.391, 18.786], [6.254, 6.174, 18.49], [4.82, 8.268, 22.43], [2.917, 6.202, 18.19], [8.23, 3.49, 17.105], [1.618, 3.339, 17.189], [7.73, 7.261, 17.702], [4.776, 4.641, 18.732], [6.57, 7.119, 22.011], [4.612, 7.08, 11.973], [4.676, 7.289, 18.374], [10.007, 8.981, 17.257], [8.316, 0.57, 22.371], [4.822, 5.823, 22.383], [2.798, 7.476, 16.496], [10.277, 10.217, 14.324], [3.017, 4.774, 16.668], [4.82, 9.703, 20.894], [8.325, 4.628, 15.327], [5.078, 3.976, 14.776], [8.32, 5.824, 22.388], [10.81, 8.698, 12.566], [10.07, 8.59, 20.62], [1.216, 7.054, 18.587], [10.111, 0.188, 18.255], [6.569, 3.339, 20.616], [1.327, 5.824, 22.391], [3.066, 1.865, 22.002], [9.357, 4.452, 13.09], [6.759, 0.727, 18.389], [7.511, 3.982, 13.471], [10.265, 3.691, 16.524], [1.321, 9.705, 20.896], [1.314, 0.57, 22.371], [10.072, 7.122, 22.016], [9.871, 7.212, 18.081], [8.319, 4.457, 20.913], [4.037, 5.967, 13.976], [4.817, 3.013, 22.432], [1.324, 8.268, 22.43], [9.741, 6.42, 16.279], [6.047, 8.038, 15.466], [5.162, 5.248, 14.254], [2.533, 8.737, 16.176], [1.837, 0.859, 14.431], [1.409, 9.871, 18.877], [4.693, 8.353, 16.772], [6.86, 1.098, 14.202], [3.837, 6.974, 13.078], [10.176, 8.196, 15.342], [1.494, 9.107, 15.326], [10.715, 1.982, 12.516], [8.692, 1.64, 17.781], [1.104, 10.265, 14.726], [6.445, 5.755, 14.074], [7.439, 2.24, 14.634], [10.047, 9.712, 13.063], [6.986, 10.413, 14.884]]}, "run_times": ["melt and quench of 2 cells with the learned potential PET-MAD, 64 runs (162 atoms): 2,270 to 5,914 s each on 4 vCPUs (AMD EPYC, Intel Xeon).", "r²SCAN relaxation, 128 runs (162 atoms): 100 to 643 s each on 16 vCPUs (AMD EPYC, Intel Xeon).", "HSE06 single point, 4 runs (162 atoms): 391 to 588 s each on 16 vCPUs (AMD EPYC)."]}